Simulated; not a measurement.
{"formula": "Pt2Sn3", "space_group": "P6_3/mmc", "property": "electric field gradients and quadrupole couplings", "method": {"name": "r²SCAN", "program": "dft", "known_error": "In our tests on 74 crystals, 83 quadrupole couplings of various elements lay typically 10% from the measured ones, and within 25% four times in five, though small ones can be far off."}, "notes": ["The gradients are for atoms at rest. Vzz is the tensor's principal value of largest size. A site's number counts its element's sites in the structure's order.", "Spin–orbit coupling is left out, which can move the gradients at and beside Pt and Sn. In our tests it moved some heavy elements' by next to nothing, and Bi's in Bi₂Se₃ by over half."], "values": {"sites": {"Pt": {"Vzz_1e21_V_per_m2": null}, "Sn1": {"Vzz_1e21_V_per_m2": 10.8, "asymmetry": 0.0, "Vzz_axis": "along c"}, "Sn2": {"Vzz_1e21_V_per_m2": 3.32, "asymmetry": 0.0, "Vzz_axis": "along c (towards a neighbouring Pt)"}}}, "structure": {"cell": {"a": 4.368, "c": 13.068}, "sites": [["Pt", "4f", "1/3", "2/3", 0.1428], ["Sn", "2b", 0, 0, 0.25], ["Sn", "4f", "1/3", "2/3", 0.5714]], "relaxed_in": "r²SCAN", "starting_structure": "a measured one from the Crystallography Open Database"}, "ground_state": {"method": "r²SCAN", "program": "dft", "energy_above_hull_meV_per_atom": 0, "magnetic_order": "none"}, "notes_on_the_results": {"notes": ["In 10²¹ V/m², Vzz comes out as −7.78 (asymmetry 0.00) at Pt. That isn't given as a value, since it's what is left of large parts that cancel, on which our codes have disagreed.", "By Löwdin's projections, Sn1's p orbital along the axis of Vzz holds 0.76 electrons, and the two across it 0.91 each on average; Sn2's p orbital along the axis of Vzz holds 0.83 electrons, and the two across it 0.84 each on average. These counts move charge from anions to cations, so they compare only between sites with like neighbours, and to about 0.03 electron. So small an imbalance says little about the gradient."]}, "run_times": {"this_property": ["r²SCAN single point with electric field gradients (10 atoms, 2,527 k-points): 13 s on 16 vCPUs (AMD EPYC).", "r²SCAN single point with electric field gradients (10 atoms, 1,125 k-points): 32 s on 4 vCPUs (Intel Xeon).", "r²SCAN single point (10 atoms, 484 k-points): 14 s on 4 vCPUs (AMD EPYC).", "Together these used 6.5 vCPU-minutes."]}}